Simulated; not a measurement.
{"formula": "CeRu2Si2", "space_group": "I4/mmm", "property": "the elastic constants, and the bulk, shear and Young's moduli, in a hybrid", "method": {"name": "small strains in a hybrid, starting from the crystal as relaxed in r²SCANh", "program": "dft", "run_in": "r²SCANh", "as_run": ["There are no elastic constants in r²SCANh. It has moments and next to no gap there, and r²SCAN doesn't end in one state on the two k-meshes, so it can't correct for the coarse one."], "in_general": "The crystal is strained slightly along each independent direction, in the hybrid that relaxed it and its own magnetic order. Each cell's atoms are relaxed on a coarse k-mesh, and r²SCAN's change of stress on a fine one corrects for that, except in a magnetic or correlated insulator, or where a strain nearly closes r²SCAN's gap. The moduli are Hill's means at 0 K. The DFT code relaxes the crystal and each strained cell's atoms, and gives the stresses. Our own scripts combine them and fit the constants."}, "structure": {"cell": {"a": 4.204, "c": 9.815}, "sites": [["Ce", "2a", 0, 0, 0], ["Ru", "4d", 0, 0.5, 0.25], ["Si", "4e", 0, 0, 0.3599]], "relaxed_in": "r²SCANh", "starting_structure": "a measured one from the Crystallography Open Database"}, "values": {"bulk_modulus_in_GPa": null, "shear_modulus_in_GPa": null, "Young's_modulus_in_GPa": null}, "notes_on_the_results": {"notes": ["There are no elastic constants in r²SCANh. It has moments and next to no gap there, and r²SCAN doesn't end in one state on the two k-meshes, so it can't correct for the coarse one."]}}